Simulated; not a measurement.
{"formula": "YTeF", "space_group": "P4/nmm", "property": "relaxed structure and formation energy", "method": {"name": "r²SCAN+rVV10", "program": "dft"}, "notes": ["A learned potential took the relaxation's first steps, and DFT finished it. No distortion of lower symmetry was looked for, except any that an order of spins or orbitals brings, so the crystal may be unstable against one.", "The values with spin–orbit coupling rest on a further run, with no atom moved. All the others leave it out.", "The hull is built from a list of measured and predicted phases of these elements, in the same method. Most of those were relaxed by a learned potential and then loosely by DFT, which in a few left the potential's cell as it was.", "In our tests the cohesive energies of 22 transition metals missed by 0.4 eV per atom on average, and a compound carries its elements' errors in proportion.", "With spin–orbit coupling a gap in r²SCAN+rVV10 is usually too narrow, so it needn't be nearer the real one than the gap without."], "caution": "Some of these results are doubtful; see the notes after them.", "values": {"formation_energy_eV_per_atom": -2.861, "energy_above_hull_meV_per_atom": 94, "cohesive_energy_eV_per_atom": 5.44, "band_gap_eV": 0.96, "gap_is_direct": true, "least_direct_gap_eV": 0.96, "density_g_per_cm3": 6.37, "volume_Å3_per_atom": 20.46, "magnetic_order": "none", "formation_energy_with_spin_orbit_eV_per_atom": -2.856, "band_gap_with_spin_orbit_eV": 0.69, "least_direct_gap_with_spin_orbit_eV": 0.69, "dimensions_of_bonding": 3, "is_polar": false, "nearest_neighbours_Å": {"Y–F": 2.48, "Y–Te": 3.1}, "neighbours": {"Y": "4 F at 2.48 Å and 5 Te (4 at 3.10 and 1 at 3.44 Å) [1 more Te at 4.13 Å]", "Te": "5 Y (4 at 3.10 and 1 at 3.44 Å)", "F": "4 Y at 2.48 Å"}, "lowest_mixture_of_other_formulas": [{"formula": "Y2Te3", "space_group": "Fddd", "share_of_atoms": 0.556, "formation_energy_eV_per_atom": -1.685, "structure_is_from": "the Materials Project"}, {"formula": "YF3", "space_group": "Pnma", "share_of_atoms": 0.444, "formation_energy_eV_per_atom": -4.542, "structure_is_from": "the Materials Project"}], "energy_above_that_mixture_meV_per_atom": 94}, "structure": {"origin_choice": 2, "cell": {"a": 4.029, "c": 7.565}, "sites": [["Y", "2c", 0.25, 0.25, 0.1923], ["Te", "2c", 0.25, 0.25, 0.6467], ["F", "2a", 0.75, 0.25, 0]], "relaxed_in": "r²SCAN+rVV10", "before_relaxation": {"source": "a calculated one from the Alexandria database", "space_group": "P4/nmm", "origin_choice": 2, "cell": {"a": 4.067, "c": 7.596}, "sites": [["Y", "2c", 0.25, 0.25, 0.1971], ["Te", "2c", 0.25, 0.25, 0.6411], ["F", "2a", 0.75, 0.25, 0]]}}, "notes_on_the_results": {"notes": ["Through its 5 Te and 4 F, Y shares faces with 4 Y, edges with 8 Y, and corners with 4 Y.", "The formation energy is relative to hcp Y (ferromagnetic in r²SCAN+rVV10, unlike the real metal; the moments lower that metal by about 40 meV per Y atom), trigonal Te and F₂ molecules.", "Another structure of this formula, one built by analogy in space group P2_1/m, lies 43 meV per atom below the crystal. That structure has a formation energy of −2.904 eV per atom and 24.5 Å³ per atom, and is listed with 24 atoms in its primitive cell. On its own mesh of k-points, that structure's gap is 1.3 eV in r²SCAN+rVV10.", "The relaxed crystal is itself among the listed phases, one built by analogy with a form of YSF.", "No moments survive from a start with parallel spins.", "The band gap is direct, at Γ.", "At its size, the gap in r²SCAN+rVV10 is typically 20 to 40% too narrow, by our tests, and can be under half the real one."], "on_the_method": {"known_error": "On compounds with a large volume per atom in our tests, it missed measured formation enthalpies by 0.06 eV per atom and volumes by 1.7% on average. Its competing phases and elements may have used any of our builds. Put on one zero, their energies agreed within 0.13 meV per atom in nine of ten, but about one magnetic run in fifty ended in another state."}}, "run_times": {"relaxation_and_ground_state": ["The learned potential PET-MAD, first guess at the structure, which DFT may not use (6 atoms): 9 s on 4 vCPUs (AMD EPYC).", "r²SCAN+rVV10 single point, 4 runs (6 atoms): from 8 s (294 k-points) to 12 s (512 k-points) on 4 vCPUs (Intel Xeon), summing to 39 s.", "r²SCAN+rVV10 relaxation (6 atoms, 150 k-points, 6 steps): 14 s on 4 vCPUs (Intel Xeon).", "r²SCAN+rVV10 single point with band energies, 2 runs (6 atoms, 192 k-points): 10 s (bands at 13 k-points) and 11 s (bands at 123 k-points) on 4 vCPUs (Intel Xeon).", "r²SCAN+rVV10+SOC single point with band energies (6 atoms, 100 k-points, bands at 9 k-points): 14 s on 4 vCPUs (Intel Xeon).", "r²SCAN+rVV10+SOC single point with band energies (6 atoms, 100 k-points, with a search for the band edges over many further k-points): 8 s on 16 vCPUs (Intel Xeon).", "Together these used 8.6 vCPU-minutes."]}}